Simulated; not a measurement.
{"material": "amorphous In₀.₇Ti₀.₃O₁.₆₅ on 4H-SiC", "family": "amorphous insulators on GaN and silicon carbide", "design": {"channel": "4H-SiC", "host": "In", "guest": "Ti", "share": 0.3, "nitrogen": 0}, "what": "one periodic stack of amorphous In₀.₇Ti₀.₃O₁.₆₅ and 4H-SiC(0001), with two interfaces", "formula": "In28Ti12C120H24O78Si120", "method": "Quenched from the melt with the learned potential PET-MAD, and partly relaxed in r²SCAN with the channel's inner planes held. The barriers use this stack's line-up, HSE06 edges for the channel, and dielectric-dependent PBE0 edges for the vibrating glass. The channel is two mirrored halves, whose backs are capped with hydrogen and face each other across a gap.", "check_against_measurements": {"summary": "Barriers for holes were compared with 18 photoemission values from three groups, mostly of simple oxides on GaN. A change of insulator within one group's values was 0.63 eV off, against 1.03 eV for predicting no change, but among the metal oxides alone it was hardly better than predicting no change. Barriers for electrons failed the same check (1.6 eV off, no better than no change), and oxynitrides, the interface's own dipole and the other properties are unchecked.", "properties": {"barrier for holes": {"bar": "missed, with an error in a change of 0.63 eV, where 0.5 was allowed and predicting no change gives 1.03", "least_change_taken_as_resolved": "0.65 eV"}}, "failed": {"barrier for electrons": "an error in a change of 1.63 eV, against a bar of 0.50 and 1.60 for predicting no change"}}, "known_limit": "Against 12 measured cases on GaN and SiC, ten of this method's conduction edges were within about 0.8 eV, as often high as low. MgO's was about 3 eV too low, and that of an oxide of Al and Ti 1.5 eV too high. So a change in the barrier for electrons between insulators was no better than predicting none.", "caveats": ["By our own rule, a cell is partly crystallised if its cations' strongest Bragg peak is over half a perfect crystal's. Glassy ones have 0.15 to 0.4 of it, and some lie between.", "The hybrid's gaps of these glasses can miss those of real films by about 2 eV either way. Silica's is 9.9 eV against a measured 8.9 (Afanas'ev and Stesmans, 2000), and MgO's barriers on GaN are 2.3 eV for holes and 0.1 for electrons, against a measured 1.2 and 2.8 (Supardan and colleagues, 2019)."], "quench_ps": 13.8, "partly_crystallised": false, "strongest_bragg_peak_of_the_cations": 0.31, "barriers_ev": {"electrons": -1.532, "holes": 2.028}, "r2scan_gap_at_one_k_point_ev": 1.136, "largest_force_left_ev_angstrom": 0.224, "structure_from_learned_potential": {"lattice_angstrom": [[9.228, 5.328, 0.0], [-9.228, 5.328, 0.0], [0.0, 0.0, 45.218]], "sites_fractional": [["Si", 0.0002, 0.5029, 0.6057], ["Si", 0.1678, 0.8382, 0.6078], ["Si", 0.0022, 0.0047, 0.606], ["Si", 0.1682, 0.337, 0.6064], ["Si", 0.3315, 0.6686, 0.6063], ["Si", 0.3337, 0.1692, 0.6081], ["Si", 0.4989, 0.5024, 0.6066], ["Si", 0.6634, 0.836, 0.6058], ["Si", 0.5023, 0.0022, 0.6058], ["Si", 0.6662, 0.3358, 0.605], ["Si", 0.8349, 0.6702, 0.6062], ["Si", 0.8336, 0.1717, 0.6051], ["C", 0.1654, 0.6704, 0.5928], ["C", 0.3343, 0.0026, 0.5933], ["C", 0.1682, 0.1692, 0.5924], ["C", 0.3343, 0.5028, 0.5921], ["C", 0.4991, 0.8349, 0.5916], ["C", 0.4991, 0.3357, 0.5928], ["C", 0.667, 0.6697, 0.5928], ["C", 0.8329, 0.0026, 0.5926], ["C", 0.6669, 0.1698, 0.5914], ["C", 0.8334, 0.5031, 0.5919], ["C", 0.0012, 0.8369, 0.5925], ["C", 0.0008, 0.3368, 0.5918], ["Si", 0.1664, 0.6675, 0.5508], ["Si", 0.3331, 0.0003, 0.5511], ["Si", 0.1672, 0.167, 0.5508], ["Si", 0.3335, 0.5003, 0.5507], ["Si", 0.4997, 0.8333, 0.5503], ["Si", 0.4992, 0.3335, 0.5508], ["Si", 0.6666, 0.6671, 0.5507], ["Si", 0.8332, 0.0003, 0.5506], ["Si", 0.6666, 0.1671, 0.5501], ["Si", 0.8335, 0.5007, 0.5503], ["Si", 0.0005, 0.834, 0.5507], ["Si", 0.0003, 0.334, 0.5504], ["C", 0.1667, 0.5, 0.5366], ["C", 0.3333, 0.8333, 0.5366], ["C", 0.1667, 1.0, 0.5366], ["C", 0.3333, 0.3333, 0.5366], ["C", 0.5, 0.6667, 0.5366], ["C", 0.5, 0.1667, 0.5366], ["C", 0.6667, 0.5, 0.5366], ["C", 0.8333, 0.8333, 0.5366], ["C", 0.6667, 1.0, 0.5366], ["C", 0.8333, 0.3333, 0.5366], ["C", 0.0, 0.6667, 0.5366], ["C", 0.0, 0.1667, 0.5366], ["Si", 0.1667, 0.5, 0.4947], ["Si", 0.3333, 0.8333, 0.4947], ["Si", 0.1667, 1.0, 0.4947], ["Si", 0.3333, 0.3333, 0.4947], ["Si", 0.5, 0.6667, 0.4947], ["Si", 0.5, 0.1667, 0.4947], ["Si", 0.6667, 0.5, 0.4947], ["Si", 0.8333, 0.8333, 0.4947], ["Si", 0.6667, 1.0, 0.4947], ["Si", 0.8333, 0.3333, 0.4947], ["Si", 0.0, 0.6667, 0.4947], ["Si", 0.0, 0.1667, 0.4947], ["C", 0.1667, 0.6667, 0.4807], ["C", 0.3333, 0.0, 0.4807], ["C", 0.1667, 0.1667, 0.4807], ["C", 0.3333, 0.5, 0.4807], ["C", 0.5, 0.8333, 0.4807], ["C", 0.5, 0.3333, 0.4807], ["C", 0.6667, 0.6667, 0.4807], ["C", 0.8333, 0.0, 0.4807], ["C", 0.6667, 0.1667, 0.4807], ["C", 0.8333, 0.5, 0.4807], ["C", 0.0, 0.8333, 0.4807], ["C", 0.0, 0.3333, 0.4807], ["Si", 0.1667, 0.6667, 0.439], ["Si", 0.3333, 0.0, 0.439], ["Si", 0.1667, 0.1667, 0.439], ["Si", 0.3333, 0.5, 0.439], ["Si", 0.5, 0.8333, 0.439], ["Si", 0.5, 0.3333, 0.439], ["Si", 0.6667, 0.6667, 0.439], ["Si", 0.8333, 0.0, 0.439], ["Si", 0.6667, 0.1667, 0.439], ["Si", 0.8333, 0.5, 0.439], ["Si", 0.0, 0.8333, 0.439], ["Si", 0.0, 0.3333, 0.439], ["C", 1.0, 0.5, 0.4252], ["C", 0.1667, 0.8333, 0.4252], ["C", 0.0, 0.0, 0.4252], ["C", 0.1667, 0.3333, 0.4252], ["C", 0.3333, 0.6667, 0.4252], ["C", 0.3333, 0.1667, 0.4252], ["C", 0.5, 0.5, 0.4252], ["C", 0.6667, 0.8333, 0.4252], ["C", 0.5, 1.0, 0.4252], ["C", 0.6667, 0.3333, 0.4252], ["C", 0.8333, 0.6667, 0.4252], ["C", 0.8333, 0.1667, 0.4252], ["Si", 1.0, 0.5, 0.3833], ["Si", 0.1667, 0.8333, 0.3833], ["Si", 0.0, 0.0, 0.3833], ["Si", 0.1667, 0.3333, 0.3833], ["Si", 0.3333, 0.6667, 0.3833], ["Si", 0.3333, 0.1667, 0.3833], ["Si", 0.5, 0.5, 0.3833], ["Si", 0.6667, 0.8333, 0.3833], ["Si", 0.5, 1.0, 0.3833], ["Si", 0.6667, 0.3333, 0.3833], ["Si", 0.8333, 0.6667, 0.3833], ["Si", 0.8333, 0.1667, 0.3833], ["C", 0.1667, 0.6667, 0.3694], ["C", 0.3333, 0.0, 0.3694], ["C", 0.1667, 0.1667, 0.3694], ["C", 0.3333, 0.5, 0.3694], ["C", 0.5, 0.8333, 0.3694], ["C", 0.5, 0.3333, 0.3694], ["C", 0.6667, 0.6667, 0.3694], ["C", 0.8333, 0.0, 0.3694], ["C", 0.6667, 0.1667, 0.3694], ["C", 0.8333, 0.5, 0.3694], ["C", 0.0, 0.8333, 0.3694], ["C", 0.0, 0.3333, 0.3694], ["H", 0.1667, 0.6667, 0.3457], ["H", 0.3333, 0.0, 0.3457], ["H", 0.1667, 0.1667, 0.3457], ["H", 0.3333, 0.5, 0.3457], ["H", 0.5, 0.8333, 0.3457], ["H", 0.5, 0.3333, 0.3457], ["H", 0.6667, 0.6667, 0.3457], ["H", 0.8333, 0.0, 0.3457], ["H", 0.6667, 0.1667, 0.3457], ["H", 0.8333, 0.5, 0.3457], ["H", 0.0, 0.8333, 0.3457], ["H", 0.0, 0.3333, 0.3457], ["Si", 0.0012, 0.5044, 0.9989], ["Si", 0.1649, 0.8332, 0.0009], ["Si", 0.9949, 0.998, 0.9986], ["Si", 0.1655, 0.3343, 0.998], ["Si", 0.3362, 0.6667, 0.999], ["Si", 0.3323, 0.1651, 0.9979], ["Si", 0.499, 0.4979, 0.9983], ["Si", 0.6679, 0.8329, 0.0008], ["Si", 0.4982, 0.999, 0.0022], ["Si", 0.6667, 0.3358, 0.0009], ["Si", 0.8326, 0.6675, 0.9996], ["Si", 0.8322, 0.1662, 0.9995], ["C", 0.1695, 0.6679, 0.0136], ["C", 0.3313, 0.9998, 0.0142], ["C", 0.1646, 0.1656, 0.012], ["C", 0.334, 0.4997, 0.013], ["C", 0.5004, 0.8326, 0.0142], ["C", 0.4981, 0.3327, 0.0133], ["C", 0.6653, 0.6642, 0.0136], ["C", 0.8324, 0.0004, 0.0143], ["C", 0.6657, 0.168, 0.0141], ["C", 0.8338, 0.5021, 0.0139], ["C", 0.998, 0.833, 0.0138], ["C", 0.9994, 0.3355, 0.0128], ["Si", 0.1673, 0.6665, 0.0554], ["Si", 0.3327, 0.0002, 0.0557], ["Si", 0.1662, 0.1664, 0.0545], ["Si", 0.3335, 0.4998, 0.055], ["Si", 0.4999, 0.8327, 0.0558], ["Si", 0.4992, 0.3332, 0.0552], ["Si", 0.6663, 0.6658, 0.0554], ["Si", 0.8336, 0.0004, 0.0556], ["Si", 0.6668, 0.1672, 0.0557], ["Si", 0.8336, 0.5006, 0.0555], ["Si", 0.9994, 0.8334, 0.0555], ["Si", 0.0001, 0.3339, 0.0548], ["C", 0.1667, 0.5, 0.0695], ["C", 0.3333, 0.8333, 0.0695], ["C", 0.1667, 1.0, 0.0695], ["C", 0.3333, 0.3333, 0.0695], ["C", 0.5, 0.6667, 0.0695], ["C", 0.5, 0.1667, 0.0695], ["C", 0.6667, 0.5, 0.0695], ["C", 0.8333, 0.8333, 0.0695], ["C", 0.6667, 1.0, 0.0695], ["C", 0.8333, 0.3333, 0.0695], ["C", 0.0, 0.6667, 0.0695], ["C", 0.0, 0.1667, 0.0695], ["Si", 0.1667, 0.5, 0.1114], ["Si", 0.3333, 0.8333, 0.1114], ["Si", 0.1667, 1.0, 0.1114], ["Si", 0.3333, 0.3333, 0.1114], ["Si", 0.5, 0.6667, 0.1114], ["Si", 0.5, 0.1667, 0.1114], ["Si", 0.6667, 0.5, 0.1114], ["Si", 0.8333, 0.8333, 0.1114], ["Si", 0.6667, 1.0, 0.1114], ["Si", 0.8333, 0.3333, 0.1114], ["Si", 0.0, 0.6667, 0.1114], ["Si", 0.0, 0.1667, 0.1114], ["C", 0.1667, 0.6667, 0.1253], ["C", 0.3333, 0.0, 0.1253], ["C", 0.1667, 0.1667, 0.1253], ["C", 0.3333, 0.5, 0.1253], ["C", 0.5, 0.8333, 0.1253], ["C", 0.5, 0.3333, 0.1253], ["C", 0.6667, 0.6667, 0.1253], ["C", 0.8333, 0.0, 0.1253], ["C", 0.6667, 0.1667, 0.1253], ["C", 0.8333, 0.5, 0.1253], ["C", 0.0, 0.8333, 0.1253], ["C", 0.0, 0.3333, 0.1253], ["Si", 0.1667, 0.6667, 0.1671], ["Si", 0.3333, 0.0, 0.1671], ["Si", 0.1667, 0.1667, 0.1671], ["Si", 0.3333, 0.5, 0.1671], ["Si", 0.5, 0.8333, 0.1671], ["Si", 0.5, 0.3333, 0.1671], ["Si", 0.6667, 0.6667, 0.1671], ["Si", 0.8333, 0.0, 0.1671], ["Si", 0.6667, 0.1667, 0.1671], ["Si", 0.8333, 0.5, 0.1671], ["Si", 0.0, 0.8333, 0.1671], ["Si", 0.0, 0.3333, 0.1671], ["C", 1.0, 0.5, 0.1808], ["C", 0.1667, 0.8333, 0.1808], ["C", 0.0, 0.0, 0.1808], ["C", 0.1667, 0.3333, 0.1808], ["C", 0.3333, 0.6667, 0.1808], ["C", 0.3333, 0.1667, 0.1808], ["C", 0.5, 0.5, 0.1808], ["C", 0.6667, 0.8333, 0.1808], ["C", 0.5, 1.0, 0.1808], ["C", 0.6667, 0.3333, 0.1808], ["C", 0.8333, 0.6667, 0.1808], ["C", 0.8333, 0.1667, 0.1808], ["Si", 1.0, 0.5, 0.2227], ["Si", 0.1667, 0.8333, 0.2227], ["Si", 0.0, 0.0, 0.2227], ["Si", 0.1667, 0.3333, 0.2227], ["Si", 0.3333, 0.6667, 0.2227], ["Si", 0.3333, 0.1667, 0.2227], ["Si", 0.5, 0.5, 0.2227], ["Si", 0.6667, 0.8333, 0.2227], ["Si", 0.5, 1.0, 0.2227], ["Si", 0.6667, 0.3333, 0.2227], ["Si", 0.8333, 0.6667, 0.2227], ["Si", 0.8333, 0.1667, 0.2227], ["C", 0.1667, 0.6667, 0.2367], ["C", 0.3333, 0.0, 0.2367], ["C", 0.1667, 0.1667, 0.2367], ["C", 0.3333, 0.5, 0.2367], ["C", 0.5, 0.8333, 0.2367], ["C", 0.5, 0.3333, 0.2367], ["C", 0.6667, 0.6667, 0.2367], ["C", 0.8333, 0.0, 0.2367], ["C", 0.6667, 0.1667, 0.2367], ["C", 0.8333, 0.5, 0.2367], ["C", 0.0, 0.8333, 0.2367], ["C", 0.0, 0.3333, 0.2367], ["H", 0.1667, 0.6667, 0.2603], ["H", 0.3333, 0.0, 0.2603], ["H", 0.1667, 0.1667, 0.2603], ["H", 0.3333, 0.5, 0.2603], ["H", 0.5, 0.8333, 0.2603], ["H", 0.5, 0.3333, 0.2603], ["H", 0.6667, 0.6667, 0.2603], ["H", 0.8333, 0.0, 0.2603], ["H", 0.6667, 0.1667, 0.2603], ["H", 0.8333, 0.5, 0.2603], ["H", 0.0, 0.8333, 0.2603], ["H", 0.0, 0.3333, 0.2603], ["O", 0.2713, 0.0207, 0.8967], ["O", 0.1892, 0.7095, 0.7034], ["O", 0.2878, 0.1993, 0.7604], ["Ti", 0.3538, 0.861, 0.7232], ["In", 0.0885, 0.9123, 0.8697], ["Ti", 0.8976, 0.4411, 0.8841], ["O", 0.0493, 0.6986, 0.8616], ["O", 0.8805, 0.1308, 0.7525], ["In", 0.0025, 0.3007, 0.7823], ["O", 0.0014, 0.8585, 0.6946], ["O", 0.7346, 0.85, 0.7397], ["O", 0.0248, 0.9395, 0.7686], ["In", 0.2102, 0.0353, 0.6765], ["In", 0.9643, 0.0032, 0.731], ["O", 0.4078, 0.6673, 0.9014], ["O", 0.352, 0.6699, 0.9624], ["O", 0.2104, 0.9456, 0.8158], ["In", 0.6049, 0.7069, 0.879], ["O", 0.5657, 0.0295, 0.7411], ["O", 0.3386, 0.1567, 0.9623], ["O", 0.6737, 0.6457, 0.9164], ["O", 0.1018, 0.2381, 0.8121], ["O", 0.5025, 0.5078, 0.6431], ["O", 0.6706, 0.8247, 0.9647], ["In", 0.0178, 0.1926, 0.6695], ["O", 0.4686, 0.3143, 0.7089], ["O", 0.6445, 0.5998, 0.8451], ["In", 0.3115, 0.4841, 0.9335], ["In", 0.5949, 0.4288, 0.6744], ["In", 0.3274, 0.3647, 0.7319], ["O", 0.6737, 0.3392, 0.6413], ["O", 0.0019, 0.0084, 0.6426], ["O", 0.6407, 0.6439, 0.6934], ["Ti", 0.8372, 0.8454, 0.9352], ["O", 0.167, 0.3418, 0.9625], ["O", 0.8227, 0.1586, 0.9641], ["In", 0.2345, 0.6711, 0.8706], ["In", 0.7842, 0.2273, 0.7288], ["In", 0.8223, 0.8308, 0.6689], ["O", 0.5323, 0.0131, 0.9127], ["O", 0.6718, 0.3465, 0.9642], ["O", 0.9666, 0.9754, 0.963], ["In", 0.7774, 0.9316, 0.8252], ["Ti", 0.8326, 0.3495, 0.6668], ["In", 0.4258, 0.9583, 0.8181], ["O", 0.5517, 0.3432, 0.9108], ["O", 0.4998, 0.8505, 0.6935], ["O", 0.9664, 0.3346, 0.6937], ["O", 0.8312, 0.6693, 0.9627], ["O", 0.872, 0.1196, 0.852], ["O", 0.6814, 0.3253, 0.7499], ["O", 0.3074, 0.4975, 0.7016], ["O", 0.8224, 0.4882, 0.6879], ["Ti", 0.5792, 0.5669, 0.8054], ["Ti", 0.671, 0.6551, 0.7354], ["O", 0.9786, 0.6588, 0.7931], ["O", 0.9867, 0.4994, 0.6423], ["In", 0.8651, 0.6374, 0.8342], ["O", 0.9743, 0.8275, 0.914], ["O", 0.817, 0.6271, 0.7439], ["O", 0.1697, 0.7097, 0.9139], ["O", 0.8391, 0.6735, 0.6427], ["Ti", 0.621, 0.9136, 0.7621], ["Ti", 0.6595, 0.4899, 0.9349], ["O", 0.2012, 0.4478, 0.7601], ["In", 0.3608, 0.2385, 0.8884], ["Ti", 0.6374, 0.9993, 0.6713], ["Ti", 0.8353, 0.4915, 0.7676], ["In", 0.4496, 0.6446, 0.6716], ["O", 0.3401, 0.1743, 0.6439], ["O", 0.5186, 0.5329, 0.7577], ["O", 0.7372, 0.9084, 0.9098], ["O", 0.7852, 0.4281, 0.8541], ["O", 0.6568, 0.839, 0.6429], ["In", 0.0177, 0.684, 0.6736], ["Ti", 0.0204, 0.6762, 0.9364], ["O", 0.6809, 0.1787, 0.6875], ["O", 0.3452, 0.0116, 0.7082], ["O", 0.8323, 0.1813, 0.6415], ["O", 0.3143, 0.7308, 0.8253], ["In", 0.3255, 0.9874, 0.9375], ["O", 0.5527, 0.1132, 0.8499], ["O", 0.3884, 0.471, 0.8126], ["O", 0.214, 0.1512, 0.853], ["O", 0.6945, 0.4796, 0.7998], ["O", 0.2554, 0.3536, 0.8952], ["O", 0.4954, 0.9938, 0.9657], ["O", 0.853, 0.5276, 0.9156], ["O", 0.1575, 0.8324, 0.9644], ["In", 0.2596, 0.173, 0.806], ["O", 0.6405, 0.9995, 0.7981], ["O", 0.5024, 0.4913, 0.9614], ["O", 0.2544, 0.858, 0.7582], ["O", 0.1643, 0.8466, 0.6443], ["O", 0.3258, 0.6709, 0.6415], ["In", 0.0925, 0.2667, 0.8586], ["O", 0.9581, 0.4478, 0.7462], ["Ti", 0.1102, 0.8456, 0.7823], ["In", 0.6818, 0.057, 0.8768], ["In", 0.462, 0.1736, 0.7462], ["O", 0.9136, 0.8557, 0.841], ["O", 0.5235, 0.0043, 0.6414], ["In", 0.5245, 0.8357, 0.9357], ["O", 0.1676, 0.3401, 0.6418], ["O", 0.4662, 0.1579, 0.7957], ["O", 0.135, 0.1585, 0.7036], ["O", 0.0071, 0.5345, 0.9634], ["O", 0.8058, 0.2606, 0.8998], ["O", 0.8201, 0.012, 0.6885], ["O", 0.8608, 0.3595, 0.7981], ["In", 0.6859, 0.1909, 0.939], ["In", 0.6664, 0.2748, 0.819], ["O", 0.4363, 0.7624, 0.7561], ["In", 0.1344, 0.5063, 0.7192], ["In", 0.3366, 0.6124, 0.7903], ["O", 0.6484, 0.7567, 0.795], ["O", 0.0718, 0.4505, 0.8704], ["O", 0.596, 0.86, 0.8535]]}, "structure_after_r2scan": {"lattice_angstrom": [[9.228, 5.328, 0.0], [-9.228, 5.328, 0.0], [0.0, 0.0, 45.218]], "sites_fractional": [["Si", 0.0013, 0.5016, 0.6051], ["Si", 0.1684, 0.8364, 0.6071], ["Si", 0.0037, 0.0036, 0.6056], ["Si", 0.1694, 0.3361, 0.6062], ["Si", 0.3326, 0.6678, 0.6064], ["Si", 0.3356, 0.1696, 0.6076], ["Si", 0.5003, 0.5013, 0.6062], ["Si", 0.665, 0.8353, 0.6055], ["Si", 0.5032, 0.0011, 0.6055], ["Si", 0.6675, 0.3345, 0.6046], ["Si", 0.8358, 0.6685, 0.6058], ["Si", 0.8346, 0.1699, 0.6047], ["C", 0.1667, 0.6692, 0.5926], ["C", 0.3354, 0.002, 0.5933], ["C", 0.1693, 0.1687, 0.5923], ["C", 0.3352, 0.5022, 0.5922], ["C", 0.4999, 0.8339, 0.5917], ["C", 0.501, 0.3352, 0.5926], ["C", 0.6681, 0.6689, 0.5928], ["C", 0.8343, 0.0016, 0.5925], ["C", 0.6678, 0.1685, 0.5914], ["C", 0.8344, 0.5019, 0.5918], ["C", 0.0018, 0.8357, 0.5924], ["C", 0.0017, 0.3355, 0.5918], ["Si", 0.1666, 0.6673, 0.5506], ["Si", 0.3334, 0.0001, 0.5509], ["Si", 0.1674, 0.1669, 0.5506], ["Si", 0.3337, 0.5003, 0.5506], ["Si", 0.4998, 0.8331, 0.5503], ["Si", 0.4996, 0.3334, 0.5506], ["Si", 0.6667, 0.667, 0.5506], ["Si", 0.8335, 0.0001, 0.5504], ["Si", 0.6667, 0.1669, 0.55], ["Si", 0.8336, 0.5005, 0.5502], ["Si", 0.0005, 0.8337, 0.5505], ["Si", 0.0004, 0.3337, 0.5502], ["C", 0.1667, 0.5, 0.5366], ["C", 0.3333, 0.8333, 0.5366], ["C", 0.1667, 1.0, 0.5366], ["C", 0.3333, 0.3333, 0.5366], ["C", 0.5, 0.6667, 0.5366], ["C", 0.5, 0.1667, 0.5366], ["C", 0.6667, 0.5, 0.5366], ["C", 0.8333, 0.8333, 0.5366], ["C", 0.6667, 1.0, 0.5366], ["C", 0.8333, 0.3333, 0.5366], ["C", 0.0, 0.6667, 0.5366], ["C", 0.0, 0.1667, 0.5366], ["Si", 0.1667, 0.5, 0.4947], ["Si", 0.3333, 0.8333, 0.4947], ["Si", 0.1667, 1.0, 0.4947], ["Si", 0.3333, 0.3333, 0.4947], ["Si", 0.5, 0.6667, 0.4947], ["Si", 0.5, 0.1667, 0.4947], ["Si", 0.6667, 0.5, 0.4947], ["Si", 0.8333, 0.8333, 0.4947], ["Si", 0.6667, 1.0, 0.4947], ["Si", 0.8333, 0.3333, 0.4947], ["Si", 0.0, 0.6667, 0.4947], ["Si", 0.0, 0.1667, 0.4947], ["C", 0.1667, 0.6667, 0.4807], ["C", 0.3333, 0.0, 0.4807], ["C", 0.1667, 0.1667, 0.4807], ["C", 0.3333, 0.5, 0.4807], ["C", 0.5, 0.8333, 0.4807], ["C", 0.5, 0.3333, 0.4807], ["C", 0.6667, 0.6667, 0.4807], ["C", 0.8333, 0.0, 0.4807], ["C", 0.6667, 0.1667, 0.4807], ["C", 0.8333, 0.5, 0.4807], ["C", 0.0, 0.8333, 0.4807], ["C", 0.0, 0.3333, 0.4807], ["Si", 0.1667, 0.6667, 0.439], ["Si", 0.3333, 0.0, 0.439], ["Si", 0.1667, 0.1667, 0.439], ["Si", 0.3333, 0.5, 0.439], ["Si", 0.5, 0.8333, 0.439], ["Si", 0.5, 0.3333, 0.439], ["Si", 0.6667, 0.6667, 0.439], ["Si", 0.8333, 0.0, 0.439], ["Si", 0.6667, 0.1667, 0.439], ["Si", 0.8333, 0.5, 0.439], ["Si", 0.0, 0.8333, 0.439], ["Si", 0.0, 0.3333, 0.439], ["C", 1.0, 0.5, 0.4252], ["C", 0.1667, 0.8333, 0.4252], ["C", 0.0, 0.0, 0.4252], ["C", 0.1667, 0.3333, 0.4252], ["C", 0.3333, 0.6667, 0.4252], ["C", 0.3333, 0.1667, 0.4252], ["C", 0.5, 0.5, 0.4252], ["C", 0.6667, 0.8333, 0.4252], ["C", 0.5, 1.0, 0.4252], ["C", 0.6667, 0.3333, 0.4252], ["C", 0.8333, 0.6667, 0.4252], ["C", 0.8333, 0.1667, 0.4252], ["Si", 1.0, 0.5, 0.3833], ["Si", 0.1667, 0.8333, 0.3833], ["Si", 0.0, 0.0, 0.3833], ["Si", 0.1667, 0.3333, 0.3833], ["Si", 0.3333, 0.6667, 0.3833], ["Si", 0.3333, 0.1667, 0.3833], ["Si", 0.5, 0.5, 0.3833], ["Si", 0.6667, 0.8333, 0.3833], ["Si", 0.5, 1.0, 0.3833], ["Si", 0.6667, 0.3333, 0.3833], ["Si", 0.8333, 0.6667, 0.3833], ["Si", 0.8333, 0.1667, 0.3833], ["C", 0.1667, 0.6667, 0.3694], ["C", 0.3333, 0.0, 0.3694], ["C", 0.1667, 0.1667, 0.3694], ["C", 0.3333, 0.5, 0.3694], ["C", 0.5, 0.8333, 0.3694], ["C", 0.5, 0.3333, 0.3694], ["C", 0.6667, 0.6667, 0.3694], ["C", 0.8333, 0.0, 0.3694], ["C", 0.6667, 0.1667, 0.3694], ["C", 0.8333, 0.5, 0.3694], ["C", 0.0, 0.8333, 0.3694], ["C", 0.0, 0.3333, 0.3694], ["H", 0.1667, 0.6667, 0.3457], ["H", 0.3333, 0.0, 0.3457], ["H", 0.1667, 0.1667, 0.3457], ["H", 0.3333, 0.5, 0.3457], ["H", 0.5, 0.8333, 0.3457], ["H", 0.5, 0.3333, 0.3457], ["H", 0.6667, 0.6667, 0.3457], ["H", 0.8333, 0.0, 0.3457], ["H", 0.6667, 0.1667, 0.3457], ["H", 0.8333, 0.5, 0.3457], ["H", 0.0, 0.8333, 0.3457], ["H", 0.0, 0.3333, 0.3457], ["Si", 0.9987, 0.4988, 0.0007], ["Si", 0.1632, 0.8272, 0.0005], ["Si", 0.9952, 0.9954, 0.9991], ["Si", 0.1636, 0.332, 0.9984], ["Si", 0.3354, 0.6641, 0.9991], ["Si", 0.3306, 0.1652, 0.9994], ["Si", 0.4978, 0.4946, 0.9991], ["Si", 0.6683, 0.8304, 0.0009], ["Si", 0.4976, 0.9976, 0.0019], ["Si", 0.6655, 0.332, 0.0021], ["Si", 0.8318, 0.6633, 0.0006], ["Si", 0.8302, 0.1631, 0.9995], ["C", 0.1686, 0.6643, 0.0137], ["C", 0.3294, 0.9966, 0.0138], ["C", 0.1629, 0.1641, 0.0126], ["C", 0.3329, 0.4974, 0.013], ["C", 0.5004, 0.8312, 0.0137], ["C", 0.4976, 0.3307, 0.0142], ["C", 0.6648, 0.662, 0.0138], ["C", 0.8325, 0.9982, 0.0141], ["C", 0.6644, 0.1646, 0.0145], ["C", 0.8325, 0.4988, 0.0147], ["C", 0.9985, 0.8303, 0.0137], ["C", 0.9975, 0.3311, 0.0133], ["Si", 0.1674, 0.6662, 0.0556], ["Si", 0.3322, 0.9994, 0.0557], ["Si", 0.1655, 0.1661, 0.0549], ["Si", 0.3333, 0.4995, 0.0551], ["Si", 0.5, 0.8326, 0.0557], ["Si", 0.4992, 0.333, 0.0557], ["Si", 0.6661, 0.6654, 0.0556], ["Si", 0.8336, 0.0, 0.0556], ["Si", 0.6665, 0.1664, 0.056], ["Si", 0.8332, 0.5, 0.0561], ["Si", 0.9997, 0.8329, 0.0556], ["Si", 0.9996, 0.3328, 0.0552], ["C", 0.1667, 0.5, 0.0695], ["C", 0.3333, 0.8333, 0.0695], ["C", 0.1667, 1.0, 0.0695], ["C", 0.3333, 0.3333, 0.0695], ["C", 0.5, 0.6667, 0.0695], ["C", 0.5, 0.1667, 0.0695], ["C", 0.6667, 0.5, 0.0695], ["C", 0.8333, 0.8333, 0.0695], ["C", 0.6667, 1.0, 0.0695], ["C", 0.8333, 0.3333, 0.0695], ["C", 0.0, 0.6667, 0.0695], ["C", 0.0, 0.1667, 0.0695], ["Si", 0.1667, 0.5, 0.1114], ["Si", 0.3333, 0.8333, 0.1114], ["Si", 0.1667, 1.0, 0.1114], ["Si", 0.3333, 0.3333, 0.1114], ["Si", 0.5, 0.6667, 0.1114], ["Si", 0.5, 0.1667, 0.1114], ["Si", 0.6667, 0.5, 0.1114], ["Si", 0.8333, 0.8333, 0.1114], ["Si", 0.6667, 1.0, 0.1114], ["Si", 0.8333, 0.3333, 0.1114], ["Si", 0.0, 0.6667, 0.1114], ["Si", 0.0, 0.1667, 0.1114], ["C", 0.1667, 0.6667, 0.1253], ["C", 0.3333, 0.0, 0.1253], ["C", 0.1667, 0.1667, 0.1253], ["C", 0.3333, 0.5, 0.1253], ["C", 0.5, 0.8333, 0.1253], ["C", 0.5, 0.3333, 0.1253], ["C", 0.6667, 0.6667, 0.1253], ["C", 0.8333, 0.0, 0.1253], ["C", 0.6667, 0.1667, 0.1253], ["C", 0.8333, 0.5, 0.1253], ["C", 0.0, 0.8333, 0.1253], ["C", 0.0, 0.3333, 0.1253], ["Si", 0.1667, 0.6667, 0.1671], ["Si", 0.3333, 0.0, 0.1671], ["Si", 0.1667, 0.1667, 0.1671], ["Si", 0.3333, 0.5, 0.1671], ["Si", 0.5, 0.8333, 0.1671], ["Si", 0.5, 0.3333, 0.1671], ["Si", 0.6667, 0.6667, 0.1671], ["Si", 0.8333, 0.0, 0.1671], ["Si", 0.6667, 0.1667, 0.1671], ["Si", 0.8333, 0.5, 0.1671], ["Si", 0.0, 0.8333, 0.1671], ["Si", 0.0, 0.3333, 0.1671], ["C", 1.0, 0.5, 0.1808], ["C", 0.1667, 0.8333, 0.1808], ["C", 0.0, 0.0, 0.1808], ["C", 0.1667, 0.3333, 0.1808], ["C", 0.3333, 0.6667, 0.1808], ["C", 0.3333, 0.1667, 0.1808], ["C", 0.5, 0.5, 0.1808], ["C", 0.6667, 0.8333, 0.1808], ["C", 0.5, 1.0, 0.1808], ["C", 0.6667, 0.3333, 0.1808], ["C", 0.8333, 0.6667, 0.1808], ["C", 0.8333, 0.1667, 0.1808], ["Si", 1.0, 0.5, 0.2227], ["Si", 0.1667, 0.8333, 0.2227], ["Si", 0.0, 0.0, 0.2227], ["Si", 0.1667, 0.3333, 0.2227], ["Si", 0.3333, 0.6667, 0.2227], ["Si", 0.3333, 0.1667, 0.2227], ["Si", 0.5, 0.5, 0.2227], ["Si", 0.6667, 0.8333, 0.2227], ["Si", 0.5, 1.0, 0.2227], ["Si", 0.6667, 0.3333, 0.2227], ["Si", 0.8333, 0.6667, 0.2227], ["Si", 0.8333, 0.1667, 0.2227], ["C", 0.1667, 0.6667, 0.2367], ["C", 0.3333, 0.0, 0.2367], ["C", 0.1667, 0.1667, 0.2367], ["C", 0.3333, 0.5, 0.2367], ["C", 0.5, 0.8333, 0.2367], ["C", 0.5, 0.3333, 0.2367], ["C", 0.6667, 0.6667, 0.2367], ["C", 0.8333, 0.0, 0.2367], ["C", 0.6667, 0.1667, 0.2367], ["C", 0.8333, 0.5, 0.2367], ["C", 0.0, 0.8333, 0.2367], ["C", 0.0, 0.3333, 0.2367], ["H", 0.1667, 0.6667, 0.2603], ["H", 0.3333, 0.0, 0.2603], ["H", 0.1667, 0.1667, 0.2603], ["H", 0.3333, 0.5, 0.2603], ["H", 0.5, 0.8333, 0.2603], ["H", 0.5, 0.3333, 0.2603], ["H", 0.6667, 0.6667, 0.2603], ["H", 0.8333, 0.0, 0.2603], ["H", 0.6667, 0.1667, 0.2603], ["H", 0.8333, 0.5, 0.2603], ["H", 0.0, 0.8333, 0.2603], ["H", 0.0, 0.3333, 0.2603], ["O", 0.2781, 0.0174, 0.8993], ["O", 0.1915, 0.7053, 0.7031], ["O", 0.2998, 0.1895, 0.76], ["Ti", 0.3612, 0.865, 0.7186], ["In", 0.0941, 0.9086, 0.8725], ["Ti", 0.9333, 0.441, 0.8883], ["O", 0.1219, 0.7385, 0.8576], ["O", 0.8887, 0.1313, 0.7512], ["In", 0.0191, 0.2964, 0.782], ["O", 0.0029, 0.8533, 0.6944], ["O", 0.7388, 0.8411, 0.7418], ["O", 0.0248, 0.9347, 0.7675], ["In", 0.2077, 0.0282, 0.6738], ["In", 0.9647, 0.9973, 0.7296], ["O", 0.4104, 0.6675, 0.9019], ["O", 0.352, 0.6682, 0.9622], ["O", 0.231, 0.9512, 0.8114], ["In", 0.6132, 0.7003, 0.882], ["O", 0.5774, 0.0394, 0.7391], ["O", 0.3329, 0.1642, 0.9637], ["O", 0.6725, 0.6355, 0.9192], ["O", 0.1064, 0.2188, 0.8112], ["O", 0.5052, 0.5053, 0.6428], ["O", 0.6735, 0.8209, 0.9646], ["In", 0.0221, 0.1913, 0.6691], ["O", 0.4845, 0.3117, 0.7102], ["O", 0.6104, 0.5405, 0.8562], ["In", 0.312, 0.4796, 0.9345], ["In", 0.5927, 0.4204, 0.6735], ["In", 0.3263, 0.3472, 0.7298], ["O", 0.6767, 0.3358, 0.6412], ["O", 0.0055, 0.0062, 0.6425], ["O", 0.6461, 0.6412, 0.6929], ["Ti", 0.8421, 0.8343, 0.9366], ["O", 0.1625, 0.3397, 0.9628], ["O", 0.817, 0.1536, 0.9641], ["In", 0.2598, 0.6572, 0.8671], ["In", 0.7992, 0.2361, 0.7278], ["In", 0.8246, 0.8266, 0.6682], ["O", 0.5557, 0.0134, 0.9119], ["O", 0.6702, 0.3411, 0.9656], ["O", 0.9714, 0.9693, 0.9631], ["In", 0.7853, 0.9095, 0.8251], ["Ti", 0.8363, 0.3478, 0.666], ["In", 0.4422, 0.9494, 0.8174], ["O", 0.5541, 0.3172, 0.9134], ["O", 0.5105, 0.8489, 0.6931], ["O", 0.9747, 0.3364, 0.6931], ["O", 0.8312, 0.6604, 0.9634], ["O", 0.8896, 0.0936, 0.8528], ["O", 0.6954, 0.3256, 0.7521], ["O", 0.313, 0.4896, 0.7002], ["O", 0.8244, 0.483, 0.6879], ["Ti", 0.5934, 0.5361, 0.8173], ["Ti", 0.671, 0.6466, 0.7349], ["O", 0.0129, 0.6654, 0.789], ["O", 0.9887, 0.4965, 0.6419], ["In", 0.9308, 0.6352, 0.8321], ["O", 0.9777, 0.8085, 0.9146], ["O", 0.8157, 0.6184, 0.7455], ["O", 0.1035, 0.6078, 0.9095], ["O", 0.8405, 0.6694, 0.6425], ["Ti", 0.6297, 0.9217, 0.7588], ["Ti", 0.6548, 0.4754, 0.9366], ["O", 0.2138, 0.4395, 0.7595], ["In", 0.3719, 0.2367, 0.8888], ["Ti", 0.6435, 0.0003, 0.6699], ["Ti", 0.8513, 0.4924, 0.7678], ["In", 0.4537, 0.6411, 0.6706], ["O", 0.3442, 0.1778, 0.6436], ["O", 0.5077, 0.5316, 0.754], ["O", 0.7543, 0.9008, 0.9099], ["O", 0.8296, 0.4416, 0.8566], ["O", 0.6608, 0.8396, 0.6428], ["In", 0.0196, 0.6784, 0.6729], ["Ti", 0.0057, 0.6477, 0.9372], ["O", 0.6887, 0.1774, 0.6872], ["O", 0.3554, 0.0062, 0.7008], ["O", 0.8326, 0.1756, 0.6415], ["O", 0.3437, 0.7168, 0.8217], ["In", 0.3209, 0.9961, 0.9413], ["O", 0.5803, 0.1014, 0.8496], ["O", 0.3991, 0.4238, 0.8113], ["O", 0.2251, 0.1403, 0.8537], ["O", 0.7297, 0.486, 0.8044], ["O", 0.2652, 0.3496, 0.896], ["O", 0.4922, 0.9938, 0.9651], ["O", 0.8361, 0.5013, 0.9182], ["O", 0.1567, 0.8162, 0.9633], ["In", 0.2849, 0.1816, 0.8061], ["O", 0.6562, 0.98, 0.7969], ["O", 0.4996, 0.4843, 0.9622], ["O", 0.2843, 0.8936, 0.754], ["O", 0.1643, 0.8419, 0.6437], ["O", 0.3274, 0.6707, 0.6418], ["In", 0.1053, 0.257, 0.8573], ["O", 0.9718, 0.451, 0.7457], ["Ti", 0.1323, 0.8587, 0.7782], ["In", 0.7069, 0.0471, 0.8783], ["In", 0.4766, 0.1707, 0.7481], ["O", 0.9091, 0.8172, 0.8436], ["O", 0.5256, 0.0031, 0.6414], ["In", 0.5285, 0.8379, 0.9371], ["O", 0.1704, 0.3396, 0.6417], ["O", 0.4942, 0.1623, 0.7979], ["O", 0.1416, 0.1554, 0.7031], ["O", 0.9989, 0.5194, 0.965], ["O", 0.8377, 0.2562, 0.9006], ["O", 0.8276, 0.0093, 0.689], ["O", 0.8855, 0.3634, 0.7991], ["In", 0.6935, 0.1989, 0.9374], ["In", 0.6955, 0.2759, 0.8221], ["O", 0.4483, 0.7687, 0.7555], ["In", 0.1482, 0.5056, 0.7192], ["In", 0.3889, 0.6002, 0.7868], ["O", 0.639, 0.7111, 0.8026], ["O", 0.0895, 0.4417, 0.865], ["O", 0.6107, 0.8489, 0.8546]]}, "definitions": "The barrier for holes is the channel's valence edge less the insulator's, and that for electrons is the insulator's conduction edge less the channel's. By our own rule, the glass's valence edge passes over one filled level for every 20 anions, which in oxides usually puts it 0.2 to 0.7 eV under the highest, and with nitrogen can put it further. Its conduction edge passes over up to as many empty levels that are spread over fewer than ten atoms.", "run_times": ["r²SCAN and HSE06 on the channel's crystal (8 atoms): 8 s on 16 vCPUs (Intel Xeon).", "melt, quench and vibrations of the glass with PET-MAD, 6 runs (114 atoms): 1,608 to 2,922 s each on 4 vCPUs (AMD EPYC, Intel Xeon).", "r²SCAN relaxation of the glass in the DFT code, 6 runs (114 atoms): 262 to 987 s each on 16 vCPUs (AMD EPYC, Intel Xeon).", "levels of the glass in the DFT code, once with HSE06 and twice with dielectric-dependent PBE0, 6 runs (114 atoms): 445 to 1,328 s each on 16 vCPUs (AMD EPYC, Intel Xeon).", "melt and quench of the insulator on the channel with PET-MAD, 10 runs (286 atoms): 1,519 to 1,803 s each on 16 vCPUs (AMD EPYC).", "r²SCAN relaxation of the stack in the DFT code, 10 runs (382 atoms): 221 to 742 s each on 16 vCPUs (AMD EPYC, Intel Xeon)."]}